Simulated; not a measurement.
{"formula": "ZnIn2F4", "space_group": "I4/mmm", "property": "effective masses", "method": {"name": "r²SCAN without spin–orbit coupling or phonons, as the bare bands' conductivity masses, averaged over each edge's carriers at 300 K", "program": "The DFT code and BoltzTraP2 26.3.1", "known_error": "In our tests against HSE06 with spin–orbit coupling, r²SCAN's mean masses were 8% off for the electrons of 12 semiconductors and 13% off for the holes of nine, which were mostly too light."}, "notes": ["A carrier's mass is the harmonic mean over directions.", "The distance to the next band is the least at one k-point, among the states within 0.1 eV of the edge.", "Spin–orbit coupling on its heavy atoms can change the masses markedly.", "Coordinates of k are in the reciprocal axes of the conventional cell.", "The remaining notes are on the crystal's structure and ground state.", "The gap of a halide in r²SCAN is typically 25 to 35% too narrow, by our tests."], "structure": {"cell": {"a": 4.061, "c": 14.239}, "sites": [["Zn", "2a", 0, 0, 0], ["In", "4e", 0, 0, 0.3526], ["F", "4c", 0, 0.5, 0], ["F", "4e", 0, 0, 0.1398]], "relaxed_in": "r²SCAN", "starting_structure": "a calculated one from the Alexandria database"}, "values": {"electron_mass_mₑ": 0.43, "electron_masses_by_direction_mₑ": {"in the ab plane": 0.38, "along c": 0.6}, "electron_density_of_states_mass_mₑ": 1.2, "effective_density_of_conduction_states_at_300_K_per_cm3": 3.2e+19, "conduction_bottom_at": "near k = (0.44, 0, 1)", "distance_to_the_next_conduction_band_eV": 0.71, "hole_mass_mₑ": 1.3, "hole_masses_by_direction_mₑ": {"in the ab plane": 0.96, "along c": 5.3}, "hole_density_of_states_mass_mₑ": 4.7, "effective_density_of_valence_states_at_300_K_per_cm3": 2.6e+20, "valence_top_at": "near k = (0.4, 0, 0)", "distance_to_the_next_valence_band_eV": 0.14}, "ground_state": {"method": "r²SCAN", "program": "dft", "energy_above_hull_meV_per_atom": 107, "magnetic_order": "none"}, "run_times": {"this_property": ["r²SCAN single point with band energies, 4 runs (7 atoms, 72 k-points): from 10 s (bands at 48 k-points) to 13 s (bands at 255 k-points) on 4 vCPUs (Intel Xeon), summing to 47 s.", "r²SCAN single point with band energies, 2 runs (7 atoms, 72 k-points, bands at 320 k-points): 3 to 4 s each on 16 vCPUs (AMD EPYC).", "BoltzTraP2, band interpolation and Boltzmann transport (7 atoms, 3 bands, 758 irreducible k-points): 38 s on 4 vCPUs (AMD EPYC).", "Together these used 7.5 vCPU-minutes."]}}